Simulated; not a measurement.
{"formula": "CaFe(SO4)2", "space_group": "C2/m", "property": "band gap and magnetic moments under pressure", "method": {"name": "r²SCAN+U (U = 2.5 eV on Fe), from cells of slightly less and more volume with the shape and atoms relaxed, at 0 K", "program": "dft", "known_error": "In our tests of r²SCAN on nine mostly stiff crystals without moments, the gap's dE/d ln V was on average 1.0 eV from the measured one and its dE/dP 7 meV per GPa, though a soft crystal's error per GPa can be many times that, and those tests say nothing of a magnet's slopes."}, "notes": ["The remaining notes are on the crystal's structure and ground state.", "In our tests on oxides, the gap in r²SCAN with a U missed measured ones by 0.5 eV on average, and was about as often too wide as too narrow.", "r²SCAN+U can choose the wrong magnetic order, or give one to a crystal that really has none.", "With a U, an order of the d orbitals can distort a crystal far more than it really does."], "caution": "Some of these results are doubtful; see the notes after them.", "structure": {"cell": {"a": 8.845, "b": 5.166, "c": 6.678, "beta": 91.41}, "sites": [["Ca", "2a", 0, 0, 0], ["Fe", "2c", 0, 0, 0.5], ["S", "4i", 0.3358, 0, 0.217], ["O", "4i", 0.18, 0, 0.2916], ["O", "4i", 0.3303, 0, 0.9977], ["O", "8j", 0.082, 0.2657, 0.7123]], "relaxed_in": "r²SCAN+U (U = 2.5 eV on Fe)", "starting_structure": "a calculated one from the Alexandria database"}, "values": {"gap_slope_with_pressure_meV_per_GPa": null, "gap_slope_with_log_volume_eV": null, "least_direct_gap_slope_with_log_volume_eV": null, "log_moment_slope_with_log_volume": null, "hydrostatic_bulk_modulus_GPa": null}, "ground_state": {"method": "r²SCAN+U", "program": "dft", "energy_above_hull_meV_per_atom": 59, "band_gap_eV": 3.29, "magnetic_order": "antiferromagnetic"}, "notes_on_the_results": {"notes": ["Under pressure the cell has a strain that costs next to nothing, so no slope is given.", "Its elastic constants didn't settle whether the structure is mechanically stable, and these results are for it with its symmetry kept.", "The remaining notes are on the crystal's structure and ground state.", "The crystal's relaxation began in space group P-3m1 with 12 atoms in the primitive cell, and didn't keep that symmetry."]}, "run_times": {"this_property": ["r²SCAN+U relaxation in a fixed cell, 7 runs (24 atoms, 150 k-points, spin-polarised): from 64 s (4 steps) to 2.5 min (5 steps) on 16 vCPUs (AMD EPYC), summing to 14 min."]}}